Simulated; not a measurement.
{"formula": "Na2LiCrCl6", "space_group": "R3", "property": "Bader charges", "method": {"name": "r²SCAN+U (U = 1 eV on Cr), with Bader's analysis of the density", "program": "our DFT code", "known_error": "In our tests on over 100 crystals, our DFT code's and VASP's mean charges of an element differed by 0.01 e in the median, and by about 0.3 e at most, in perchlorates, where our DFT code's match a calculation with all the electrons."}, "notes": ["A Bader charge is not an oxidation state: in a salt it's usually smaller, and in an alloy it also counts how the atoms share the space.", "Our own script averages the atoms' charges, and gives any maximum of the density on a bond between two like atoms of a non-metal or metalloid to those atoms.", "The remaining notes are on the crystal's structure and ground state.", "In our tests on five chlorides and bromides, the gap in r²SCAN with a U was up to 1.5 eV too narrow.", "r²SCAN+U can choose the wrong magnetic order, or give one to a crystal that really has none."], "caution": "The crystal's structure or ground state is in some doubt; see the notes after the results.", "values": {"mean_charges_e": {"Na": 0.89, "Li": 0.92, "Cr": 1.68, "Cl": -0.73}, "mean_basin_volumes_Å3": {"Na": 9.5, "Li": 3.9, "Cr": 9.2, "Cl": 30.8}}, "structure": {"cell": {"a": 6.636, "c": 17.102}, "sites": [["Na", "3a", 0, 0, 0], ["Na", "3a", 0, 0, 0.4896], ["Li", "3a", 0, 0, 0.2123], ["Cr", "3a", 0, 0, 0.6981], ["Cl", "9b", 0.0159, 0.4031, 0.4424], ["Cl", "9b", 0.0688, 0.7108, 0.2818]], "relaxed_in": "r²SCAN+U (U = 1 eV on Cr)", "starting_structure": "a calculated one from the Alexandria database"}, "ground_state": {"method": "r²SCAN+U", "program": "our DFT code", "energy_above_hull_meV_per_atom": 27, "magnetic_order": "ferromagnetic", "kind_of_order_is_decided_in_this_method": false}, "notes_on_the_results": {"notes": ["The remaining notes are on the crystal's structure and ground state.", "The magnetic order is undecided, since the lowest states are too close to rank with confidence.", "The gap depends on the order: in r²SCAN+U and on the same k-points, another state, with opposed spins and no net moment, has a gap that is 0.09 eV wider."]}, "run_times": {"this_property": ["Our DFT code, r²SCAN+U single point with Bader charges (10 atoms, 6×6×6 k-mesh, spin-polarised): 10 s on 16 vCPUs (AMD EPYC)."]}}